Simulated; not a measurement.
{"series": "Ag in place of Ge at the dislocations of Ge", "what_changes": "the dislocation", "about": "These values are gathered from the members' own records, and the series may have further members that aren't given here. A pair of members is compared in the methods that have both. The methods disagree on it if two put it in opposite orders, each by more than any stated margin, and it's otherwise too close to tell if one is within that margin. Signs are counted likewise. A percentage is null where the mean size is within the margin. Agreement between methods doesn't show that they're right.", "quantities": [{"quantity": "the binding energy at the best place found, with the Fermi level at mid-gap unless a note says otherwise, in eV (positive for attraction)", "methods_and_checks": ["Plane-wave PAW DFT, on periodic arrays of dislocations 1 to 4 nm apart. r²SCAN relaxed the structures, and the other methods are single points. This kind of calculation missed its small check against measurements. In Si, r²SCAN binds neutral O 44% and neutral B 90% more strongly than measured, and neutral Au 53% more weakly, though measurements average over sites. A weaker check of sites, mostly against images of nitride alloys, passed with 9 of 10: in eight cases in GaN, AlN and diamond (four from one experiment) r²SCAN puts the solute on the observed side of the core, as its size alone would, and in GaN it picks the dislocation that gathers more Al, but not the one that gathers more Mg. Binding energies in other hosts, and the charge levels, are unchecked."], "members": [{"member": "30° Shockley partial", "note": "Its charge is −1 at the core and −1 in the perfect crystal. Its record lists doubts.", "r²SCAN": 1.3, "HSE06": 1.45, "dielectric-dependent r²SCAN hybrid": 1.36}, {"member": "90° Shockley partial (double period)", "note": "Its charge is −1 at the core and −1 in the perfect crystal. Its record lists doubts.", "r²SCAN": 1.3, "HSE06": 1.44, "dielectric-dependent r²SCAN hybrid": 1.36}, {"member": "90° Shockley partial (single period)", "note": "Its charge is −1 at the core and −1 in the perfect crystal. Its record lists doubts.", "r²SCAN": 1.36, "HSE06": 1.53, "dielectric-dependent r²SCAN hybrid": 1.42}, {"member": "perfect screw dislocation (glide set)", "note": "Its charge is −1 at the core and −1 in the perfect crystal. Its Fermi level is 48% of the way up the gap. In r²SCAN the clean cell would itself take up charge at that Fermi level, so the neutral line isn't the true reference there. Its record lists other doubts.", "r²SCAN": 1.39, "HSE06": 1.54, "dielectric-dependent r²SCAN hybrid": 1.45}], "agreement": {"margin": 0.03, "all methods": {"on_each_member's_sign": {"agree": 4, "disagree": 0}, "on_each_pair's_order": {"agree": 4, "disagree": 0, "too_close_to_tell": 2}}, "HSE06 against r²SCAN": {"on_each_member's_sign": {"agree": 4, "disagree": 0}, "on_each_pair's_order": {"agree": 4, "disagree": 0, "too_close_to_tell": 2}, "mean_difference": 0.152, "mean_absolute_difference_as_percent_of_the_mean_size": 11.4, "mean_absolute_difference_in_changes_between_members_as_percent_of_their_mean_size": 27.3}, "dielectric-dependent r²SCAN hybrid against r²SCAN": {"on_each_member's_sign": {"agree": 4, "disagree": 0}, "on_each_pair's_order": {"agree": 4, "disagree": 0, "too_close_to_tell": 2}, "mean_difference": 0.06, "mean_absolute_difference_as_percent_of_the_mean_size": 4.5, "mean_absolute_difference_in_changes_between_members_as_percent_of_their_mean_size": 0.0}}}]}